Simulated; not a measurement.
{"material": "amorphous Si₀.₅Y₀.₅O₁.₂₇N₀.₃₂ on GaN", "family": "amorphous insulators on GaN and silicon carbide", "design": {"channel": "GaN", "host": "Y", "guest": "Si", "share": 0.5, "nitrogen": 0.2}, "what": "one periodic stack of amorphous Si₀.₅Y₀.₅O₁.₂₇N₀.₃₂ and GaN(0001), with two interfaces", "formula": "Ga120Y22H18N136O62Si22", "method": "Quenched from the melt with the learned potential PET-MAD, and partly relaxed in r²SCAN with the channel's inner planes held. The barriers use this stack's line-up, HSE06 edges for the channel, and dielectric-dependent PBE0 edges for the vibrating glass. The channel is two mirrored halves, whose backs are capped with hydrogen and face each other across a gap.", "check_against_measurements": {"summary": "Barriers for holes were compared with 18 photoemission values from three groups, mostly of simple oxides on GaN. A change of insulator within one group's values was 0.63 eV off, against 1.03 eV for predicting no change, but among the metal oxides alone it was hardly better than predicting no change. Barriers for electrons failed the same check (1.6 eV off, no better than no change), and oxynitrides, the interface's own dipole and the other properties are unchecked.", "properties": {"barrier for holes": {"bar": "missed, with an error in a change of 0.63 eV, where 0.5 was allowed and predicting no change gives 1.03", "least_change_taken_as_resolved": "0.65 eV"}}, "failed": {"barrier for electrons": "an error in a change of 1.63 eV, against a bar of 0.50 and 1.60 for predicting no change"}}, "known_limit": "Against 12 measured cases on GaN and SiC, ten of this method's conduction edges were within about 0.8 eV, as often high as low. MgO's was about 3 eV too low, and that of an oxide of Al and Ti 1.5 eV too high. So a change in the barrier for electrons between insulators was no better than predicting none.", "caveats": ["By our own rule, a cell is partly crystallised if its cations' strongest Bragg peak is over half a perfect crystal's. Glassy ones have 0.15 to 0.4 of it, and some lie between.", "The hybrid's gaps of these glasses can miss those of real films by about 2 eV either way. Silica's is 9.9 eV against a measured 8.9 (Afanas'ev and Stesmans, 2000), and MgO's barriers on GaN are 2.3 eV for holes and 0.1 for electrons, against a measured 1.2 and 2.8 (Supardan and colleagues, 2019)."], "against_photoemission": "This very pair wasn't compared. In the check's SiO₂ on GaN, the barrier for holes is within 0.1 eV of the median of 2 series of measurements (whose values span 1.2 eV). Nitrogen moves the valence edge, and this design may miss by another amount.", "quench_ps": 13.8, "partly_crystallised": false, "strongest_bragg_peak_of_the_cations": 0.285, "barriers_ev": {"electrons": 2.167, "holes": 0.414}, "r2scan_gap_at_one_k_point_ev": 1.782, "largest_force_left_ev_angstrom": 0.116, "structure_from_learned_potential": {"lattice_angstrom": [[9.567, 5.524, 0.0], [-9.567, 5.524, 0.0], [0.0, 0.0, 45.639]], "sites_fractional": [["Ga", 0.9895, 0.5047, 0.6137], ["Ga", 0.1583, 0.834, 0.616], ["Ga", 0.9965, 0.0077, 0.616], ["Ga", 0.163, 0.3435, 0.6147], ["Ga", 0.3322, 0.6785, 0.6147], ["Ga", 0.3287, 0.1695, 0.6144], ["Ga", 0.4916, 0.5005, 0.613], ["Ga", 0.6614, 0.8319, 0.6141], ["Ga", 0.4983, 0.0005, 0.6172], ["Ga", 0.6642, 0.3277, 0.6161], ["Ga", 0.8182, 0.6568, 0.6135], ["Ga", 0.83, 0.1665, 0.6116], ["N", 0.1623, 0.6697, 0.6006], ["N", 0.3305, 0.0017, 0.6023], ["N", 0.1638, 0.1745, 0.6009], ["N", 0.3295, 0.5069, 0.6006], ["N", 0.4989, 0.8381, 0.6003], ["N", 0.4998, 0.336, 0.602], ["N", 0.657, 0.6654, 0.599], ["N", 0.8284, 0.9981, 0.6003], ["N", 0.6604, 0.164, 0.6002], ["N", 0.8196, 0.4938, 0.5989], ["N", 0.9884, 0.8323, 0.6024], ["N", 0.9958, 0.3382, 0.6006], ["Ga", 0.1664, 0.6673, 0.558], ["Ga", 0.3335, 0.9998, 0.5588], ["Ga", 0.1662, 0.1677, 0.5581], ["Ga", 0.3328, 0.5012, 0.5576], ["Ga", 0.5001, 0.8343, 0.5579], ["Ga", 0.5011, 0.3338, 0.5583], ["Ga", 0.6658, 0.6668, 0.557], ["Ga", 0.8328, 0.9989, 0.5576], ["Ga", 0.6649, 0.1661, 0.5577], ["Ga", 0.8312, 0.4988, 0.5571], ["Ga", 0.9986, 0.8333, 0.5587], ["Ga", 0.0, 0.3345, 0.5576], ["N", 0.0, 0.5, 0.5438], ["N", 0.1667, 0.8333, 0.5438], ["N", 0.0, 0.0, 0.5438], ["N", 0.1667, 0.3333, 0.5438], ["N", 0.3333, 0.6667, 0.5438], ["N", 0.3333, 0.1667, 0.5438], ["N", 0.5, 0.5, 0.5438], ["N", 0.6667, 0.8333, 0.5438], ["N", 0.5, 0.0, 0.5438], ["N", 0.6667, 0.3333, 0.5438], ["N", 0.8333, 0.6667, 0.5438], ["N", 0.8333, 0.1667, 0.5438], ["Ga", 0.0, 0.5, 0.501], ["Ga", 0.1667, 0.8333, 0.501], ["Ga", 0.0, 0.0, 0.501], ["Ga", 0.1667, 0.3333, 0.501], ["Ga", 0.3333, 0.6667, 0.501], ["Ga", 0.3333, 0.1667, 0.501], ["Ga", 0.5, 0.5, 0.501], ["Ga", 0.6667, 0.8333, 0.501], ["Ga", 0.5, 0.0, 0.501], ["Ga", 0.6667, 0.3333, 0.501], ["Ga", 0.8333, 0.6667, 0.501], ["Ga", 0.8333, 0.1667, 0.501], ["N", 0.1667, 0.6667, 0.4869], ["N", 0.3333, 1.0, 0.4869], ["N", 0.1667, 0.1667, 0.4869], ["N", 0.3333, 0.5, 0.4869], ["N", 0.5, 0.8333, 0.4869], ["N", 0.5, 0.3333, 0.4869], ["N", 0.6667, 0.6667, 0.4869], ["N", 0.8333, 1.0, 0.4869], ["N", 0.6667, 0.1667, 0.4869], ["N", 0.8333, 0.5, 0.4869], ["N", 0.0, 0.8333, 0.4869], ["N", 1.0, 0.3333, 0.4869], ["Ga", 0.1667, 0.6667, 0.444], ["Ga", 0.3333, 1.0, 0.444], ["Ga", 0.1667, 0.1667, 0.444], ["Ga", 0.3333, 0.5, 0.444], ["Ga", 0.5, 0.8333, 0.444], ["Ga", 0.5, 0.3333, 0.444], ["Ga", 0.6667, 0.6667, 0.444], ["Ga", 0.8333, 1.0, 0.444], ["Ga", 0.6667, 0.1667, 0.444], ["Ga", 0.8333, 0.5, 0.444], ["Ga", 0.0, 0.8333, 0.444], ["Ga", 1.0, 0.3333, 0.444], ["N", 0.0, 0.5, 0.43], ["N", 0.1667, 0.8333, 0.43], ["N", 0.0, 0.0, 0.43], ["N", 0.1667, 0.3333, 0.43], ["N", 0.3333, 0.6667, 0.43], ["N", 0.3333, 0.1667, 0.43], ["N", 0.5, 0.5, 0.43], ["N", 0.6667, 0.8333, 0.43], ["N", 0.5, 0.0, 0.43], ["N", 0.6667, 0.3333, 0.43], ["N", 0.8333, 0.6667, 0.43], ["N", 0.8333, 0.1667, 0.43], ["Ga", 0.0, 0.5, 0.3871], ["Ga", 0.1667, 0.8333, 0.3871], ["Ga", 0.0, 0.0, 0.3871], ["Ga", 0.1667, 0.3333, 0.3871], ["Ga", 0.3333, 0.6667, 0.3871], ["Ga", 0.3333, 0.1667, 0.3871], ["Ga", 0.5, 0.5, 0.3871], ["Ga", 0.6667, 0.8333, 0.3871], ["Ga", 0.5, 0.0, 0.3871], ["Ga", 0.6667, 0.3333, 0.3871], ["Ga", 0.8333, 0.6667, 0.3871], ["Ga", 0.8333, 0.1667, 0.3871], ["N", 0.1667, 0.6667, 0.3731], ["N", 0.3333, 1.0, 0.3731], ["N", 0.1667, 0.1667, 0.3731], ["N", 0.3333, 0.5, 0.3731], ["N", 0.5, 0.8333, 0.3731], ["N", 0.5, 0.3333, 0.3731], ["N", 0.6667, 0.6667, 0.3731], ["N", 0.8333, 1.0, 0.3731], ["N", 0.6667, 0.1667, 0.3731], ["N", 0.8333, 0.5, 0.3731], ["N", 0.0, 0.8333, 0.3731], ["N", 1.0, 0.3333, 0.3731], ["H", 0.3333, 1.0, 0.3508], ["H", 0.1667, 0.1667, 0.3508], ["H", 0.3333, 0.5, 0.3508], ["H", 0.5, 0.8333, 0.3508], ["H", 0.6667, 0.6667, 0.3508], ["H", 0.6667, 0.1667, 0.3508], ["H", 0.8333, 0.5, 0.3508], ["H", 0.0, 0.8333, 0.3508], ["H", 1.0, 0.3333, 0.3508], ["Ga", 0.0069, 0.4947, 0.9975], ["Ga", 0.1764, 0.8327, 0.9995], ["Ga", 0.0106, 0.0013, 0.9983], ["Ga", 0.1717, 0.3302, 0.0021], ["Ga", 0.3396, 0.6679, 0.999], ["Ga", 0.3394, 0.1681, 0.002], ["Ga", 0.5125, 0.5015, 0.9988], ["Ga", 0.6722, 0.834, 0.0018], ["Ga", 0.5056, 0.0003, 0.0025], ["Ga", 0.6681, 0.3262, 0.9996], ["Ga", 0.843, 0.6684, 0.003], ["Ga", 0.8373, 0.164, 0.0026], ["N", 0.1702, 0.6614, 0.0135], ["N", 0.3401, 0.002, 0.0145], ["N", 0.1727, 0.1659, 0.0158], ["N", 0.3432, 0.5019, 0.0118], ["N", 0.5032, 0.8316, 0.0151], ["N", 0.5071, 0.3361, 0.0142], ["N", 0.6724, 0.6673, 0.0142], ["N", 0.8421, 0.9983, 0.0142], ["N", 0.6705, 0.1647, 0.0158], ["N", 0.838, 0.4956, 0.0125], ["N", 0.0103, 0.8349, 0.0143], ["N", 0.0045, 0.3303, 0.0146], ["Ga", 0.1666, 0.6655, 0.0563], ["Ga", 0.3338, 1.0, 0.0573], ["Ga", 0.1668, 0.1659, 0.0576], ["Ga", 0.3352, 0.5009, 0.0563], ["Ga", 0.4999, 0.8328, 0.0574], ["Ga", 0.5011, 0.3341, 0.057], ["Ga", 0.6669, 0.6665, 0.0573], ["Ga", 0.8353, 0.9998, 0.057], ["Ga", 0.6667, 0.1666, 0.0579], ["Ga", 0.8344, 0.4986, 0.0563], ["Ga", 0.0022, 0.8347, 0.0569], ["Ga", 0.0006, 0.3336, 0.0572], ["N", 0.0, 0.5, 0.0709], ["N", 0.1667, 0.8333, 0.0709], ["N", 0.0, 0.0, 0.0709], ["N", 0.1667, 0.3333, 0.0709], ["N", 0.3333, 0.6667, 0.0709], ["N", 0.3333, 0.1667, 0.0709], ["N", 0.5, 0.5, 0.0709], ["N", 0.6667, 0.8333, 0.0709], ["N", 0.5, 0.0, 0.0709], ["N", 0.6667, 0.3333, 0.0709], ["N", 0.8333, 0.6667, 0.0709], ["N", 0.8333, 0.1667, 0.0709], ["Ga", 0.0, 0.5, 0.1138], ["Ga", 0.1667, 0.8333, 0.1138], ["Ga", 0.0, 0.0, 0.1138], ["Ga", 0.1667, 0.3333, 0.1138], ["Ga", 0.3333, 0.6667, 0.1138], ["Ga", 0.3333, 0.1667, 0.1138], ["Ga", 0.5, 0.5, 0.1138], ["Ga", 0.6667, 0.8333, 0.1138], ["Ga", 0.5, 0.0, 0.1138], ["Ga", 0.6667, 0.3333, 0.1138], ["Ga", 0.8333, 0.6667, 0.1138], ["Ga", 0.8333, 0.1667, 0.1138], ["N", 0.1667, 0.6667, 0.1278], ["N", 0.3333, 1.0, 0.1278], ["N", 0.1667, 0.1667, 0.1278], ["N", 0.3333, 0.5, 0.1278], ["N", 0.5, 0.8333, 0.1278], ["N", 0.5, 0.3333, 0.1278], ["N", 0.6667, 0.6667, 0.1278], ["N", 0.8333, 1.0, 0.1278], ["N", 0.6667, 0.1667, 0.1278], ["N", 0.8333, 0.5, 0.1278], ["N", 0.0, 0.8333, 0.1278], ["N", 1.0, 0.3333, 0.1278], ["Ga", 0.1667, 0.6667, 0.1707], ["Ga", 0.3333, 1.0, 0.1707], ["Ga", 0.1667, 0.1667, 0.1707], ["Ga", 0.3333, 0.5, 0.1707], ["Ga", 0.5, 0.8333, 0.1707], ["Ga", 0.5, 0.3333, 0.1707], ["Ga", 0.6667, 0.6667, 0.1707], ["Ga", 0.8333, 1.0, 0.1707], ["Ga", 0.6667, 0.1667, 0.1707], ["Ga", 0.8333, 0.5, 0.1707], ["Ga", 0.0, 0.8333, 0.1707], ["Ga", 1.0, 0.3333, 0.1707], ["N", 0.0, 0.5, 0.1847], ["N", 0.1667, 0.8333, 0.1847], ["N", 0.0, 0.0, 0.1847], ["N", 0.1667, 0.3333, 0.1847], ["N", 0.3333, 0.6667, 0.1847], ["N", 0.3333, 0.1667, 0.1847], ["N", 0.5, 0.5, 0.1847], ["N", 0.6667, 0.8333, 0.1847], ["N", 0.5, 0.0, 0.1847], ["N", 0.6667, 0.3333, 0.1847], ["N", 0.8333, 0.6667, 0.1847], ["N", 0.8333, 0.1667, 0.1847], ["Ga", 0.0, 0.5, 0.2276], ["Ga", 0.1667, 0.8333, 0.2276], ["Ga", 0.0, 0.0, 0.2276], ["Ga", 0.1667, 0.3333, 0.2276], ["Ga", 0.3333, 0.6667, 0.2276], ["Ga", 0.3333, 0.1667, 0.2276], ["Ga", 0.5, 0.5, 0.2276], ["Ga", 0.6667, 0.8333, 0.2276], ["Ga", 0.5, 0.0, 0.2276], ["Ga", 0.6667, 0.3333, 0.2276], ["Ga", 0.8333, 0.6667, 0.2276], ["Ga", 0.8333, 0.1667, 0.2276], ["N", 0.1667, 0.6667, 0.2417], ["N", 0.3333, 1.0, 0.2417], ["N", 0.1667, 0.1667, 0.2417], ["N", 0.3333, 0.5, 0.2417], ["N", 0.5, 0.8333, 0.2417], ["N", 0.5, 0.3333, 0.2417], ["N", 0.6667, 0.6667, 0.2417], ["N", 0.8333, 1.0, 0.2417], ["N", 0.6667, 0.1667, 0.2417], ["N", 0.8333, 0.5, 0.2417], ["N", 0.0, 0.8333, 0.2417], ["N", 1.0, 0.3333, 0.2417], ["H", 0.3333, 1.0, 0.264], ["H", 0.1667, 0.1667, 0.264], ["H", 0.3333, 0.5, 0.264], ["H", 0.5, 0.8333, 0.264], ["H", 0.6667, 0.6667, 0.264], ["H", 0.6667, 0.1667, 0.264], ["H", 0.8333, 0.5, 0.264], ["H", 0.0, 0.8333, 0.264], ["H", 1.0, 0.3333, 0.264], ["N", 0.3401, 0.6973, 0.6572], ["Y", 0.1755, 0.1623, 0.7415], ["O", 0.1041, 0.7108, 0.8815], ["O", 0.0057, 0.4599, 0.8974], ["O", 0.945, 0.0113, 0.7143], ["O", 0.2854, 0.7193, 0.7952], ["O", 0.9086, 0.9666, 0.8895], ["O", 0.2596, 0.5521, 0.7045], ["O", 0.6475, 0.7857, 0.6538], ["O", 0.5163, 0.355, 0.6946], ["O", 0.7481, 0.1492, 0.703], ["N", 0.5651, 0.7238, 0.8683], ["O", 0.2413, 0.2588, 0.8468], ["Si", 0.191, 0.1748, 0.9479], ["Y", 0.5668, 0.0192, 0.8744], ["Y", 0.1406, 0.4101, 0.9238], ["O", 0.9513, 0.433, 0.7003], ["O", 0.8278, 0.1625, 0.652], ["Si", 0.687, 0.3799, 0.8692], ["O", 0.9607, 0.5441, 0.7596], ["O", 0.5672, 0.5177, 0.9567], ["Y", 0.044, 0.8438, 0.9353], ["O", 0.5644, 0.1392, 0.7957], ["O", 0.7906, 0.1395, 0.9628], ["Si", 0.0741, 0.3109, 0.7782], ["Y", 0.7082, 0.8469, 0.7262], ["Si", 0.5219, 0.2896, 0.7266], ["Y", 0.7752, 0.7328, 0.8664], ["O", 0.1486, 0.8389, 0.6556], ["N", 0.0554, 0.021, 0.9581], ["O", 0.6821, 0.6641, 0.701], ["Si", 0.7233, 0.6037, 0.9402], ["Si", 0.7858, 0.8331, 0.7881], ["O", 0.646, 0.2569, 0.8957], ["Si", 0.574, 0.2802, 0.8092], ["O", 0.3172, 0.8566, 0.7004], ["O", 0.6927, 0.4282, 0.7964], ["Y", 0.5483, 0.5286, 0.7801], ["O", 0.24, 0.2692, 0.6984], ["Si", 0.3062, 0.5376, 0.6714], ["N", 0.7851, 0.0916, 0.8577], ["Y", 0.9312, 0.5185, 0.8063], ["O", 0.7501, 0.4891, 0.9248], ["Si", 0.5428, 0.7417, 0.832], ["O", 0.7218, 0.7051, 0.9151], ["O", 0.0422, 0.2755, 0.743], ["Y", 0.4019, 0.4712, 0.8641], ["Si", 0.3261, 0.9649, 0.7277], ["N", 0.2104, 0.8387, 0.9592], ["Y", 0.8617, 0.3308, 0.7389], ["N", 0.1724, 0.9601, 0.7308], ["Si", 0.0188, 0.5482, 0.8683], ["Y", 0.991, 0.2006, 0.686], ["O", 0.4564, 0.1227, 0.7218], ["Y", 0.1249, 0.0678, 0.8736], ["O", 0.2302, 0.2174, 0.9134], ["O", 0.7167, 0.5856, 0.6502], ["O", 0.3441, 0.9196, 0.8558], ["O", 0.1798, 0.3084, 0.9618], ["Si", 0.6713, 0.9946, 0.9487], ["O", 0.7475, 0.9464, 0.7746], ["O", 0.5405, 0.8896, 0.8246], ["O", 0.6784, 0.2845, 0.6575], ["Y", 0.3417, 0.6855, 0.7459], ["Si", 0.3476, 0.8344, 0.9455], ["O", 0.9632, 0.7005, 0.7033], ["Si", 0.6893, 0.1465, 0.6698], ["O", 0.3367, 0.2034, 0.6537], ["O", 0.5092, 0.9717, 0.9596], ["N", 0.1071, 0.5377, 0.8379], ["O", 0.9532, 0.5464, 0.65], ["O", 0.9493, 0.2107, 0.9099], ["Si", 0.4425, 0.8498, 0.679], ["N", 0.8489, 0.5073, 0.8581], ["O", 0.9547, 0.9274, 0.7938], ["Y", 0.8256, 0.3279, 0.9306], ["O", 0.5814, 0.4426, 0.8759], ["Si", 0.6237, 0.6422, 0.6682], ["O", 0.3565, 0.6954, 0.9575], ["O", 0.0074, 0.4538, 0.9584], ["N", 0.4432, 0.5025, 0.6631], ["O", 0.3636, 0.8993, 0.7557], ["Y", 0.9854, 0.7454, 0.7504], ["Si", 0.2404, 0.5782, 0.8138], ["Y", 0.1125, 0.6424, 0.6817], ["O", 0.4339, 0.3007, 0.8092], ["O", 0.0098, 0.049, 0.6553], ["N", 0.6828, 0.9925, 0.9124], ["O", 0.852, 0.6949, 0.9624], ["Si", 0.2564, 0.2041, 0.8138], ["O", 0.5145, 0.6698, 0.7555], ["Si", 0.8396, 0.0704, 0.8915], ["O", 0.7773, 0.7257, 0.7617], ["Y", 0.3597, 0.9305, 0.8056], ["O", 0.6625, 0.8524, 0.9613], ["N", 0.6849, 0.7356, 0.8163], ["Y", 0.7428, 0.0846, 0.8107], ["Y", 0.5227, 0.7243, 0.916], ["O", 0.0463, 0.7567, 0.8005], ["O", 0.9893, 0.8649, 0.8477], ["O", 0.9192, 0.2837, 0.7906], ["Y", 0.784, 0.4874, 0.6858], ["O", 0.6373, 0.2802, 0.9606], ["N", 0.1627, 0.2314, 0.7886], ["Y", 0.5151, 0.3124, 0.9287], ["O", 0.342, 0.1973, 0.9613], ["O", 0.4328, 0.3233, 0.75], ["Si", 0.3758, 0.3244, 0.6769], ["O", 0.6888, 0.3711, 0.7308], ["Y", 0.0565, 0.9218, 0.6853], ["Si", 0.055, 0.8949, 0.8152], ["O", 0.2024, 0.9553, 0.8992], ["N", 0.3745, 0.8437, 0.9088], ["O", 0.6086, 0.2587, 0.8432], ["N", 0.3947, 0.5827, 0.8222], ["N", 0.2184, 0.0351, 0.8163], ["O", 0.1777, 0.4791, 0.7831], ["N", 0.5369, 0.9981, 0.6589], ["Si", 0.2562, 0.8512, 0.8856], ["O", 0.1686, 0.4024, 0.6553], ["O", 0.3469, 0.5174, 0.9053], ["O", 0.5197, 0.8218, 0.7063]]}, "structure_after_r2scan": {"lattice_angstrom": [[9.567, 5.524, 0.0], [-9.567, 5.524, 0.0], [0.0, 0.0, 45.639]], "sites_fractional": [["Ga", 0.9896, 0.5044, 0.614], ["Ga", 0.158, 0.8332, 0.6162], ["Ga", 0.9965, 0.007, 0.6161], ["Ga", 0.163, 0.3429, 0.6148], ["Ga", 0.3322, 0.6777, 0.6148], ["Ga", 0.3287, 0.1689, 0.6142], ["Ga", 0.4924, 0.4998, 0.6132], ["Ga", 0.6615, 0.8309, 0.614], ["Ga", 0.4985, 0.9998, 0.6172], ["Ga", 0.6642, 0.3271, 0.6162], ["Ga", 0.8179, 0.6553, 0.6136], ["Ga", 0.8298, 0.1657, 0.6118], ["N", 0.1624, 0.6692, 0.6006], ["N", 0.3304, 0.0011, 0.6022], ["N", 0.1637, 0.174, 0.6008], ["N", 0.33, 0.5064, 0.6006], ["N", 0.499, 0.8376, 0.6003], ["N", 0.5, 0.3354, 0.6018], ["N", 0.6573, 0.6646, 0.5989], ["N", 0.8282, 0.9976, 0.6003], ["N", 0.6606, 0.1637, 0.6002], ["N", 0.8199, 0.4932, 0.5989], ["N", 0.9879, 0.8315, 0.6024], ["N", 0.9956, 0.3376, 0.6007], ["Ga", 0.1663, 0.6673, 0.5582], ["Ga", 0.3335, 0.9997, 0.5589], ["Ga", 0.1661, 0.1677, 0.5582], ["Ga", 0.3329, 0.5012, 0.5578], ["Ga", 0.5001, 0.8344, 0.558], ["Ga", 0.5012, 0.334, 0.5583], ["Ga", 0.6657, 0.6666, 0.5571], ["Ga", 0.8329, 0.9989, 0.5578], ["Ga", 0.6649, 0.166, 0.5578], ["Ga", 0.8312, 0.4987, 0.5572], ["Ga", 0.9983, 0.8332, 0.5589], ["Ga", 1.0, 0.3345, 0.5578], ["N", 0.0, 0.5, 0.5438], ["N", 0.1667, 0.8333, 0.5438], ["N", 0.0, 0.0, 0.5438], ["N", 0.1667, 0.3333, 0.5438], ["N", 0.3333, 0.6667, 0.5438], ["N", 0.3333, 0.1667, 0.5438], ["N", 0.5, 0.5, 0.5438], ["N", 0.6667, 0.8333, 0.5438], ["N", 0.5, 0.0, 0.5438], ["N", 0.6667, 0.3333, 0.5438], ["N", 0.8333, 0.6667, 0.5438], ["N", 0.8333, 0.1667, 0.5438], ["Ga", 0.0, 0.5, 0.501], ["Ga", 0.1667, 0.8333, 0.501], ["Ga", 0.0, 0.0, 0.501], ["Ga", 0.1667, 0.3333, 0.501], ["Ga", 0.3333, 0.6667, 0.501], ["Ga", 0.3333, 0.1667, 0.501], ["Ga", 0.5, 0.5, 0.501], ["Ga", 0.6667, 0.8333, 0.501], ["Ga", 0.5, 0.0, 0.501], ["Ga", 0.6667, 0.3333, 0.501], ["Ga", 0.8333, 0.6667, 0.501], ["Ga", 0.8333, 0.1667, 0.501], ["N", 0.1667, 0.6667, 0.4869], ["N", 0.3333, 1.0, 0.4869], ["N", 0.1667, 0.1667, 0.4869], ["N", 0.3333, 0.5, 0.4869], ["N", 0.5, 0.8333, 0.4869], ["N", 0.5, 0.3333, 0.4869], ["N", 0.6667, 0.6667, 0.4869], ["N", 0.8333, 1.0, 0.4869], ["N", 0.6667, 0.1667, 0.4869], ["N", 0.8333, 0.5, 0.4869], ["N", 0.0, 0.8333, 0.4869], ["N", 1.0, 0.3333, 0.4869], ["Ga", 0.1667, 0.6667, 0.444], ["Ga", 0.3333, 1.0, 0.444], ["Ga", 0.1667, 0.1667, 0.444], ["Ga", 0.3333, 0.5, 0.444], ["Ga", 0.5, 0.8333, 0.444], ["Ga", 0.5, 0.3333, 0.444], ["Ga", 0.6667, 0.6667, 0.444], ["Ga", 0.8333, 1.0, 0.444], ["Ga", 0.6667, 0.1667, 0.444], ["Ga", 0.8333, 0.5, 0.444], ["Ga", 0.0, 0.8333, 0.444], ["Ga", 1.0, 0.3333, 0.444], ["N", 0.0, 0.5, 0.43], ["N", 0.1667, 0.8333, 0.43], ["N", 0.0, 0.0, 0.43], ["N", 0.1667, 0.3333, 0.43], ["N", 0.3333, 0.6667, 0.43], ["N", 0.3333, 0.1667, 0.43], ["N", 0.5, 0.5, 0.43], ["N", 0.6667, 0.8333, 0.43], ["N", 0.5, 0.0, 0.43], ["N", 0.6667, 0.3333, 0.43], ["N", 0.8333, 0.6667, 0.43], ["N", 0.8333, 0.1667, 0.43], ["Ga", 0.0, 0.5, 0.3871], ["Ga", 0.1667, 0.8333, 0.3871], ["Ga", 0.0, 0.0, 0.3871], ["Ga", 0.1667, 0.3333, 0.3871], ["Ga", 0.3333, 0.6667, 0.3871], ["Ga", 0.3333, 0.1667, 0.3871], ["Ga", 0.5, 0.5, 0.3871], ["Ga", 0.6667, 0.8333, 0.3871], ["Ga", 0.5, 0.0, 0.3871], ["Ga", 0.6667, 0.3333, 0.3871], ["Ga", 0.8333, 0.6667, 0.3871], ["Ga", 0.8333, 0.1667, 0.3871], ["N", 0.1667, 0.6667, 0.3731], ["N", 0.3333, 1.0, 0.3731], ["N", 0.1667, 0.1667, 0.3731], ["N", 0.3333, 0.5, 0.3731], ["N", 0.5, 0.8333, 0.3731], ["N", 0.5, 0.3333, 0.3731], ["N", 0.6667, 0.6667, 0.3731], ["N", 0.8333, 1.0, 0.3731], ["N", 0.6667, 0.1667, 0.3731], ["N", 0.8333, 0.5, 0.3731], ["N", 0.0, 0.8333, 0.3731], ["N", 1.0, 0.3333, 0.3731], ["H", 0.3333, 1.0, 0.3508], ["H", 0.1667, 0.1667, 0.3508], ["H", 0.3333, 0.5, 0.3508], ["H", 0.5, 0.8333, 0.3508], ["H", 0.6667, 0.6667, 0.3508], ["H", 0.6667, 0.1667, 0.3508], ["H", 0.8333, 0.5, 0.3508], ["H", 0.0, 0.8333, 0.3508], ["H", 1.0, 0.3333, 0.3508], ["Ga", 0.0065, 0.4947, 0.9973], ["Ga", 0.175, 0.8324, 0.9988], ["Ga", 0.0108, 0.0024, 0.9983], ["Ga", 0.1713, 0.3306, 0.002], ["Ga", 0.3385, 0.6682, 0.9989], ["Ga", 0.3395, 0.1685, 0.0016], ["Ga", 0.5121, 0.5015, 0.9986], ["Ga", 0.6715, 0.834, 0.0017], ["Ga", 0.5047, 0.0001, 0.0019], ["Ga", 0.6676, 0.326, 0.9993], ["Ga", 0.8425, 0.6688, 0.0028], ["Ga", 0.8365, 0.1639, 0.0022], ["N", 0.1697, 0.6617, 0.0135], ["N", 0.3397, 0.002, 0.0142], ["N", 0.1735, 0.167, 0.0158], ["N", 0.343, 0.5024, 0.0119], ["N", 0.5026, 0.8322, 0.015], ["N", 0.507, 0.3363, 0.0141], ["N", 0.6721, 0.6675, 0.0142], ["N", 0.8416, 0.9985, 0.0142], ["N", 0.6695, 0.1641, 0.0156], ["N", 0.8377, 0.496, 0.0125], ["N", 0.0098, 0.8352, 0.0142], ["N", 0.004, 0.3299, 0.0145], ["Ga", 0.1665, 0.6657, 0.0562], ["Ga", 0.3337, 0.0001, 0.057], ["Ga", 0.1669, 0.1661, 0.0575], ["Ga", 0.3353, 0.5011, 0.0561], ["Ga", 0.4997, 0.8329, 0.0573], ["Ga", 0.5011, 0.3341, 0.0568], ["Ga", 0.6668, 0.6665, 0.0571], ["Ga", 0.8352, 0.9999, 0.0568], ["Ga", 0.6666, 0.1665, 0.0576], ["Ga", 0.8342, 0.4986, 0.0561], ["Ga", 0.0024, 0.8349, 0.0567], ["Ga", 0.0005, 0.3335, 0.057], ["N", 0.0, 0.5, 0.0709], ["N", 0.1667, 0.8333, 0.0709], ["N", 0.0, 0.0, 0.0709], ["N", 0.1667, 0.3333, 0.0709], ["N", 0.3333, 0.6667, 0.0709], ["N", 0.3333, 0.1667, 0.0709], ["N", 0.5, 0.5, 0.0709], ["N", 0.6667, 0.8333, 0.0709], ["N", 0.5, 0.0, 0.0709], ["N", 0.6667, 0.3333, 0.0709], ["N", 0.8333, 0.6667, 0.0709], ["N", 0.8333, 0.1667, 0.0709], ["Ga", 0.0, 0.5, 0.1138], ["Ga", 0.1667, 0.8333, 0.1138], ["Ga", 0.0, 0.0, 0.1138], ["Ga", 0.1667, 0.3333, 0.1138], ["Ga", 0.3333, 0.6667, 0.1138], ["Ga", 0.3333, 0.1667, 0.1138], ["Ga", 0.5, 0.5, 0.1138], ["Ga", 0.6667, 0.8333, 0.1138], ["Ga", 0.5, 0.0, 0.1138], ["Ga", 0.6667, 0.3333, 0.1138], ["Ga", 0.8333, 0.6667, 0.1138], ["Ga", 0.8333, 0.1667, 0.1138], ["N", 0.1667, 0.6667, 0.1278], ["N", 0.3333, 1.0, 0.1278], ["N", 0.1667, 0.1667, 0.1278], ["N", 0.3333, 0.5, 0.1278], ["N", 0.5, 0.8333, 0.1278], ["N", 0.5, 0.3333, 0.1278], ["N", 0.6667, 0.6667, 0.1278], ["N", 0.8333, 1.0, 0.1278], ["N", 0.6667, 0.1667, 0.1278], ["N", 0.8333, 0.5, 0.1278], ["N", 0.0, 0.8333, 0.1278], ["N", 1.0, 0.3333, 0.1278], ["Ga", 0.1667, 0.6667, 0.1707], ["Ga", 0.3333, 1.0, 0.1707], ["Ga", 0.1667, 0.1667, 0.1707], ["Ga", 0.3333, 0.5, 0.1707], ["Ga", 0.5, 0.8333, 0.1707], ["Ga", 0.5, 0.3333, 0.1707], ["Ga", 0.6667, 0.6667, 0.1707], ["Ga", 0.8333, 1.0, 0.1707], ["Ga", 0.6667, 0.1667, 0.1707], ["Ga", 0.8333, 0.5, 0.1707], ["Ga", 0.0, 0.8333, 0.1707], ["Ga", 1.0, 0.3333, 0.1707], ["N", 0.0, 0.5, 0.1847], ["N", 0.1667, 0.8333, 0.1847], ["N", 0.0, 0.0, 0.1847], ["N", 0.1667, 0.3333, 0.1847], ["N", 0.3333, 0.6667, 0.1847], ["N", 0.3333, 0.1667, 0.1847], ["N", 0.5, 0.5, 0.1847], ["N", 0.6667, 0.8333, 0.1847], ["N", 0.5, 0.0, 0.1847], ["N", 0.6667, 0.3333, 0.1847], ["N", 0.8333, 0.6667, 0.1847], ["N", 0.8333, 0.1667, 0.1847], ["Ga", 0.0, 0.5, 0.2276], ["Ga", 0.1667, 0.8333, 0.2276], ["Ga", 0.0, 0.0, 0.2276], ["Ga", 0.1667, 0.3333, 0.2276], ["Ga", 0.3333, 0.6667, 0.2276], ["Ga", 0.3333, 0.1667, 0.2276], ["Ga", 0.5, 0.5, 0.2276], ["Ga", 0.6667, 0.8333, 0.2276], ["Ga", 0.5, 0.0, 0.2276], ["Ga", 0.6667, 0.3333, 0.2276], ["Ga", 0.8333, 0.6667, 0.2276], ["Ga", 0.8333, 0.1667, 0.2276], ["N", 0.1667, 0.6667, 0.2417], ["N", 0.3333, 1.0, 0.2417], ["N", 0.1667, 0.1667, 0.2417], ["N", 0.3333, 0.5, 0.2417], ["N", 0.5, 0.8333, 0.2417], ["N", 0.5, 0.3333, 0.2417], ["N", 0.6667, 0.6667, 0.2417], ["N", 0.8333, 1.0, 0.2417], ["N", 0.6667, 0.1667, 0.2417], ["N", 0.8333, 0.5, 0.2417], ["N", 0.0, 0.8333, 0.2417], ["N", 1.0, 0.3333, 0.2417], ["H", 0.3333, 1.0, 0.264], ["H", 0.1667, 0.1667, 0.264], ["H", 0.3333, 0.5, 0.264], ["H", 0.5, 0.8333, 0.264], ["H", 0.6667, 0.6667, 0.264], ["H", 0.6667, 0.1667, 0.264], ["H", 0.8333, 0.5, 0.264], ["H", 0.0, 0.8333, 0.264], ["H", 1.0, 0.3333, 0.264], ["N", 0.3391, 0.6967, 0.6571], ["Y", 0.1756, 0.1615, 0.7418], ["O", 0.1022, 0.7109, 0.8794], ["O", 0.0092, 0.4634, 0.8977], ["O", 0.9422, 0.0082, 0.7143], ["O", 0.2866, 0.7182, 0.7953], ["O", 0.9116, 0.9657, 0.8916], ["O", 0.2576, 0.5504, 0.7045], ["O", 0.6468, 0.7827, 0.6533], ["O", 0.5143, 0.3531, 0.6947], ["O", 0.7471, 0.1505, 0.703], ["N", 0.5624, 0.7287, 0.8684], ["O", 0.2423, 0.2593, 0.8466], ["Si", 0.1921, 0.177, 0.9479], ["Y", 0.5664, 0.0093, 0.8734], ["Y", 0.1423, 0.4123, 0.9238], ["O", 0.9491, 0.4329, 0.7002], ["O", 0.8265, 0.1609, 0.6521], ["Si", 0.6869, 0.3771, 0.8689], ["O", 0.9629, 0.5464, 0.7592], ["O", 0.5671, 0.5169, 0.9568], ["Y", 0.0384, 0.8481, 0.9341], ["O", 0.564, 0.1394, 0.795], ["O", 0.7875, 0.1381, 0.9627], ["Si", 0.0744, 0.3108, 0.7781], ["Y", 0.7054, 0.8429, 0.7265], ["Si", 0.5209, 0.2878, 0.7267], ["Y", 0.7764, 0.7442, 0.8668], ["O", 0.1474, 0.8389, 0.6555], ["N", 0.0559, 0.0239, 0.9583], ["O", 0.6815, 0.6619, 0.7007], ["Si", 0.7224, 0.6033, 0.9401], ["Si", 0.7863, 0.8324, 0.788], ["O", 0.6467, 0.2558, 0.8955], ["Si", 0.5748, 0.2798, 0.8091], ["O", 0.3165, 0.856, 0.7002], ["O", 0.6938, 0.4285, 0.7966], ["Y", 0.5458, 0.528, 0.7807], ["O", 0.2375, 0.2665, 0.698], ["Si", 0.3041, 0.5368, 0.6715], ["N", 0.7884, 0.086, 0.8579], ["Y", 0.9339, 0.5174, 0.8059], ["O", 0.7505, 0.4898, 0.9247], ["Si", 0.5428, 0.7424, 0.8317], ["O", 0.7196, 0.7047, 0.9152], ["O", 0.0422, 0.2751, 0.7429], ["Y", 0.4033, 0.4702, 0.8637], ["Si", 0.3268, 0.9642, 0.7277], ["N", 0.2043, 0.8379, 0.9584], ["Y", 0.8614, 0.331, 0.739], ["N", 0.1731, 0.9595, 0.7309], ["Si", 0.0193, 0.5458, 0.8678], ["Y", 0.9887, 0.1976, 0.6864], ["O", 0.4576, 0.1213, 0.7215], ["Y", 0.1243, 0.0702, 0.8733], ["O", 0.2286, 0.216, 0.9133], ["O", 0.7122, 0.5805, 0.6497], ["O", 0.3443, 0.9193, 0.8555], ["O", 0.1828, 0.3114, 0.9619], ["Si", 0.6682, 0.9935, 0.9484], ["O", 0.7484, 0.946, 0.7744], ["O", 0.5407, 0.89, 0.8241], ["O", 0.6789, 0.2846, 0.6574], ["Y", 0.3377, 0.6824, 0.7463], ["Si", 0.3416, 0.8321, 0.9451], ["O", 0.9618, 0.7007, 0.7034], ["Si", 0.6883, 0.1461, 0.6699], ["O", 0.3373, 0.2044, 0.6532], ["O", 0.5051, 0.9693, 0.9592], ["N", 0.1083, 0.5336, 0.8378], ["O", 0.9531, 0.5483, 0.6499], ["O", 0.95, 0.2118, 0.9102], ["Si", 0.4414, 0.8487, 0.679], ["N", 0.8494, 0.4997, 0.8576], ["O", 0.957, 0.9237, 0.7919], ["Y", 0.8262, 0.3278, 0.9299], ["O", 0.5806, 0.4391, 0.876], ["Si", 0.6215, 0.6395, 0.6681], ["O", 0.3506, 0.6934, 0.9576], ["O", 0.0062, 0.4518, 0.9586], ["N", 0.4409, 0.5009, 0.6631], ["O", 0.3636, 0.8972, 0.7554], ["Y", 0.9845, 0.747, 0.7507], ["Si", 0.2422, 0.5767, 0.8137], ["Y", 0.1108, 0.6422, 0.6822], ["O", 0.4349, 0.3012, 0.8092], ["O", 0.0092, 0.0477, 0.6552], ["N", 0.6826, 0.9915, 0.9124], ["O", 0.851, 0.6961, 0.9623], ["Si", 0.258, 0.205, 0.8137], ["O", 0.5106, 0.6657, 0.7551], ["Si", 0.8412, 0.0696, 0.8923], ["O", 0.773, 0.7219, 0.7618], ["Y", 0.3591, 0.9296, 0.8051], ["O", 0.6598, 0.8517, 0.9614], ["N", 0.6872, 0.7397, 0.8166], ["Y", 0.7447, 0.0849, 0.8108], ["Y", 0.5185, 0.7215, 0.916], ["O", 0.0507, 0.7575, 0.801], ["O", 0.9867, 0.8717, 0.8468], ["O", 0.9195, 0.2843, 0.7902], ["Y", 0.7833, 0.4875, 0.6862], ["O", 0.6381, 0.281, 0.9603], ["N", 0.1641, 0.2332, 0.7886], ["Y", 0.5165, 0.3114, 0.928], ["O", 0.3428, 0.1978, 0.961], ["O", 0.4307, 0.32, 0.75], ["Si", 0.3743, 0.3233, 0.6769], ["O", 0.6878, 0.3699, 0.7308], ["Y", 0.0567, 0.9215, 0.6857], ["Si", 0.0567, 0.8963, 0.8147], ["O", 0.1991, 0.9532, 0.8986], ["N", 0.3698, 0.8399, 0.9085], ["O", 0.6075, 0.2558, 0.843], ["N", 0.3982, 0.5822, 0.8214], ["N", 0.2197, 0.0362, 0.8155], ["O", 0.1774, 0.4794, 0.7827], ["N", 0.5363, 0.9974, 0.6588], ["Si", 0.2539, 0.8497, 0.8849], ["O", 0.1672, 0.4024, 0.655], ["O", 0.3475, 0.5147, 0.905], ["O", 0.5198, 0.8205, 0.7059]]}, "definitions": "The barrier for holes is the channel's valence edge less the insulator's, and that for electrons is the insulator's conduction edge less the channel's. By our own rule, the glass's valence edge passes over one filled level for every 20 anions, which in oxides usually puts it 0.2 to 0.7 eV under the highest, and with nitrogen can put it further. Its conduction edge passes over up to as many empty levels that are spread over fewer than ten atoms.", "run_times": ["r²SCAN and HSE06 on the channel's crystal (4 atoms): 11 s on 16 vCPUs (Intel Xeon).", "melt, quench and vibrations of the glass with PET-MAD, 6 runs (109 atoms): 2,587 to 2,685 s each on 4 vCPUs (AMD EPYC).", "r²SCAN relaxation of the glass in the DFT code, 6 runs (109 atoms): 189 to 656 s each on 16 vCPUs (AMD EPYC, Intel Xeon).", "levels of the glass in the DFT code, once with HSE06 and twice with dielectric-dependent PBE0, 6 runs (109 atoms): 185 to 458 s each on 16 vCPUs (AMD EPYC, Intel Xeon).", "melt and quench of the insulator on the channel with PET-MAD, 10 runs (290 atoms): 515 to 1,309 s each on 16 vCPUs (AMD EPYC, Intel Xeon).", "r²SCAN relaxation of the stack in the DFT code, 10 runs (380 atoms): 446 to 1,034 s each on 16 vCPUs (Intel Xeon)."]}